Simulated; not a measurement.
{"formula": "PbBi6PtI12", "space_group": "R-3", "property": "orbital make-up of the electronic states", "method": {"name": "r²SCAN+rVV10, with Löwdin's projections of the states", "program": "our DFT code", "known_error": "In our tests on 61 crystals, our DFT code and VASP agreed within 0.05 eV on a centre and 1 point on a share nine times in ten, but another choice of orbitals often changes a share by 10 to 60% of itself, and typically moves a centre by 0.1 eV, or by 0.3 for an early metal's d and 0.7 for a metal's p."}, "notes": ["Our DFT code projects the states on free atoms' orbitals, made orthogonal by Löwdin's method, and our own script averages over energy, so counts and shares are approximate.", "A shell's centre is the mean energy of the middle 80% of its filled states, over all its element's atoms, and its marks are the means around their 10% and 90% points. Its count includes its share of the bonds, so a formally empty shell has one too.", "Energies are from the valence-band top, and states are counted down to −12 eV, or −17 for Pb 6s, Pb 6p, Bi 6s, Bi 6p and I 5p. A shell may have gaps between its marks, so its centre is a mean and needn't be a level. Weight in a distant band can pull a mark far out, and the centre too.", "The shares of the highest filled and the lowest empty state are means over any states that are degenerate with them. Those within 0.3 eV can differ, since a flatter band nearby can outweigh that state.", "The rest of the states lies in shells that aren't named, such as most elements' outer s, or in no orbital, as between the atoms. Most metals' empty p shells aren't projected on, so their neighbours' counts and shares take in part of that weight.", "The remaining notes are on the crystal's structure and ground state.", "The ground state's band edges weren't searched for again with spin–orbit coupling, so its gap with that may be too wide. The ground state's two gaps alone don't show whether spin–orbit coupling has inverted the bands.", "Without spin–orbit coupling, the gap in r²SCAN+rVV10 of a compound of Pb, Bi or Po can be far wider than the real one, as it is in PbTe and Bi₂Te₃.", "With spin–orbit coupling a gap in r²SCAN+rVV10 is usually too narrow, unless the bands are inverted, so it needn't be nearer the real one than the gap without."], "values": {"filled_shells": {"Pb 6s": {"electrons_per_atom": 2.0, "centre_eV": -7.98, "lower_mark_eV": -9.7, "upper_mark_eV": -2.4}, "Pb 6p": {"electrons_per_atom": 1.6, "centre_eV": null, "lower_mark_eV": null, "upper_mark_eV": -2.5}, "Bi 6s": {"electrons_per_atom": 2.0, "centre_eV": -10.86, "lower_mark_eV": -13.3, "upper_mark_eV": -5.5}, "Bi 6p": {"electrons_per_atom": 2.6, "centre_eV": null, "lower_mark_eV": null, "upper_mark_eV": -0.6}, "Pt 5d": {"electrons_per_atom": 8.9, "centre_eV": -3.74, "lower_mark_eV": -4.9, "upper_mark_eV": -2.6}, "I 5p": {"electrons_per_atom": 5.2, "centre_eV": -2.63, "lower_mark_eV": -4.3, "upper_mark_eV": -1.6}}, "shares_within_0.3_eV_of_the_valence_band_top_percent": {"Bi 6p": 53, "I 5p": 38, "Bi 6s": 2, "the rest": 6}, "shares_within_0.3_eV_of_the_conduction_band_bottom_percent": {"Bi 6p": 67, "I 5p": 20, "Pb 6p": 4, "Pt 5d": 1, "the rest": 8}, "shares_of_the_highest_filled_state_percent": {"Bi 6p": 52, "I 5p": 38, "Bi 6s": 3, "the rest": 7}, "shares_of_the_lowest_empty_state_percent": {"Bi 6p": 68, "I 5p": 16, "Pb 6p": 6, "the rest": 9}}, "structure": {"cell": {"a": 15.948, "c": 11.006}, "sites": [["Pb", "3a", 0, 0, 0], ["Bi", "18f", 0.0544, 0.1603, 0.3595], ["Pt", "3b", 0, 0, 0.5], ["I", "18f", 0.0318, 0.6028, 0.1725], ["I", "18f", 0.0616, 0.1866, 0.8299]], "relaxed_in": "r²SCAN+rVV10", "starting_structure": "a calculated one from the Open Quantum Materials Database"}, "ground_state": {"method": "r²SCAN+rVV10", "program": "our DFT code", "energy_above_hull_meV_per_atom": 0, "magnetic_order": "none"}, "notes_on_the_results": {"notes": ["Part of Pb 6p lies far down, among the s bands, which pull its lower mark down to −12.6 eV, and can pull its centre too, which comes out at −4.39 eV, so neither is given as a value.", "Part of Bi 6p lies far down, among the s bands, which pull its lower mark down to −7.9 eV, and can pull its centre too, which comes out at −3.45 eV, so neither is given as a value.", "These states are calculated without spin–orbit coupling, which would split Bi 6p, I 5p, Pb 6p and Pt 5d, and could mix or swap the make-up of the band edges."]}, "run_times": {"this_property": ["Our DFT code, r²SCAN+rVV10 single point with density of states (20 atoms, 3×3×3 k-mesh, 7×7×7 k-mesh for the density of states): 77 s on 16 vCPUs (AMD EPYC)."]}}